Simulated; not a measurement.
{"formula": "YInF6", "space_group": "Fm-3m", "property": "electronic permittivity and Born charges", "method": {"name": "HSE06 perturbation theory, with the ions held, on the structure from r²SCAN", "program": "dft", "known_error": "In our tests of HSE06 on 19 crystals without moments, the electronic permittivity was typically 2% from the measured one, and at worst 35% too low."}, "notes": ["The indices and the reflectance, at normal incidence, hold well below the gap and above the vibrations, and the polarisability is by Clausius and Mossotti's relation.", "Tensors have x along a and y in the plane of a and b, and a Born tensor is that of the atom at its site's listed position, with a row for each direction of the field.", "The structure's stability wasn't tested in HSE06.", "The remaining notes are on the crystal's structure and ground state.", "The gap of a halide in r²SCAN is typically 25 to 35% too narrow, by our tests."], "values": {"electronic_permittivity": 1.89, "refractive_index": 1.37, "principal_refractive_indices": [1.373, 1.373, 1.373], "birefringence": 0.0, "reflectance_below_the_gap": 0.025, "electronic_polarisability_Å3_per_formula_unit": 8.32, "electronic_permittivity_tensor": [[1.89, 0, 0], [0, 1.89, 0], [0, 0, 1.89]], "born_charges_e": [{"site": "Y", "mean": 3.7}, {"site": "In", "mean": 3.3}, {"site": "F", "mean": -1.17, "tensor": [[-2.14, 0, 0], [0, -0.68, 0], [0, 0, -0.68]]}]}, "structure": {"cell": {"a": 8.488}, "sites": [["Y", "4a", 0, 0, 0], ["In", "4b", 0.5, 0.5, 0.5], ["F", "24e", 0.2558, 0, 0]], "relaxed_in": "r²SCAN", "starting_structure": "a calculated one from the Alexandria database"}, "ground_state": {"method": "r²SCAN", "program": "dft", "energy_above_hull_meV_per_atom": 53, "magnetic_order": "none"}, "run_times": {"this_property": ["HSE06 single point (8 atoms, 16 k-points): 6 s on 16 vCPUs (AMD EPYC).", "HSE06 DFPT permittivity and Born charges with their ground state (8 atoms, 16 k-points, further k-points of its own for the field's response): 15 s on 16 vCPUs (AMD EPYC).", "Together these used 5.6 vCPU-minutes."]}}